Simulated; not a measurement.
{"material": "amorphous SiO₂/largely crystalline HfO₂ with an oxide layer of 75% Sc and 25% Be", "family": "dipole layers between amorphous silica and largely crystalline hafnia", "design": {"dopant": "Be", "codopant": "Sc", "share": 75}, "added_cations_1e14_per_cm2": {"Be": 1.81, "Sc": 5.44}, "method": "Learned potentials made this structure. NEP89 quenched the two films, and PET-MAD relaxed them, and then, with every mass set to 25 u, melted the middle of the stack at 5000 K, held it at 3200 K for 4.5 ps, cooled it to 1400 K in 9 ps and then to 100 K, and relaxed it. r²SCAN at 500 eV (PAW, Γ point, dipole correction) then relaxed it for up to 12 steps, towards 0.12 eV/Å. Atoms tagged 0 stayed where the potentials put them, and those tagged 2 moved as one body. The undoped stacks' and crystalline oxides' values were calculated beforehand in the DFT code, with the same PAW files. A threshold shift is the vacuum step of a blank, which is the same stack with a layer of HfO₂, less this stack's.", "check_against_measurements": "This method missed its check: for six elements, differences between mean shifts were 0.32 V off, where 0.25 was allowed and predicting no change gives 0.44. That supports a large change's direction, and not its size. The other quantities are unchecked. No measured shift was compared for Be. Measured with Sc alone, in other stacks: −0.05 V for a whole film of its oxide, with fixed charge taken out (Adachi et al., ECS Transactions 11(4), 157, 2007).", "limits": "There is no silicon channel, gate metal or fixed charge, and the layer was put at the interface by hand. The potentials have no explicit long-range electrostatics. PET-MAD's energies favour large dipoles more than r²SCAN's do, so it probably exaggerates differences between layers. The slab's free faces can set its gap. The melt's height is fixed by an assumed volume for each oxide, which the added thickness mostly repeats.", "note": "This is one small glass. Its step scatters from glass to glass by 0.6 to 1.2 V, depending on the layer, so only the mean of many is a prediction. A state's shares are as the DFT code divides it among the atoms, and another division would give other shares.", "zero_of_the_shifts": "The blank only adds HfO₂ to HfO₂, which should shift nothing, yet its vacuum step lies 0.26 ± 0.05 V from that of the stack with no layer, for an unknown cause. So the zero of these shifts is unsure by about that much, and those from the blank were mostly more negative than the measured ones. This layer's mean shift is negative from the blank and positive from the stack with no layer, so the calculation doesn't show which way it moves a threshold.", "threshold_shift_of_all_cells_V": {"mean": -0.103, "standard_error": 0.061, "cells": 128, "mean_from_the_stack_with_no_layer": 0.162}, "r2SCAN": {"vacuum_step_hafnia_less_silica_eV": -1.503, "slab_gap_eV": 3.984, "highest_filled_state_shares": {"O": 0.94, "Si": 0.0, "Hf": 0.03, "Sc": 0.03, "Be": 0.0}, "lowest_empty_state_shares": {"O": 0.21, "Si": 0.02, "Hf": 0.05, "Sc": 0.72, "Be": 0.0}, "threshold_shift_V": 0.358, "largest_force_left_eV_per_angstrom": 0.043, "dopants": {"Be": {"effective_coordination_number": 3.38, "oxygen_bond_angstrom": 1.602, "share_of_its_oxygens_on_Si": 0.43, "share_of_its_oxygens_on_Hf": 0.57}, "Sc": {"effective_coordination_number": 4.75, "oxygen_bond_angstrom": 2.079, "share_of_its_oxygens_on_Si": 0.35, "share_of_its_oxygens_on_Hf": 0.65}}, "Si_O_Si_bridges": 41, "oxygens_on_one_Si": 14, "O_O_bonds": 0}, "structure_from_the_learned_potentials": {"cell_angstrom": [10.5, 10.5, 28.0], "elements": "O O O O O O O O O Si O O Si Si O Si Si Si O O O O O O O Si O O O O O Si O O O O O O O O O O Si Si Si O Si O O O Si O O O Si Si O O Si Si Si O Si O Si Si O O Si O Si Si O Hf O O Hf Hf Hf O O Hf Hf O O O O Hf O O O O Hf Hf Hf Hf Hf O O O O Hf Hf O O O Hf O Hf O O O Hf Hf O O Hf O O Hf O Hf O O O Hf Hf O O O O O O Hf O O O O O O O O O O Sc Sc Sc Sc O O O O Sc O Sc Be O O O Be O O O", "tags": "0110111011010100010100100010011100100001110011011111110100010000010011112111221212211112112211111122211222221222112122222212122111112212221211111111111111111111111", "positions_angstrom": [[2.528, 2.356, 7.614], [2.695, 8.099, 11.053], [9.346, 10.32, 10.705], [9.384, 2.866, 5.341], [1.337, 1.931, 14.71], [7.935, 3.792, 12.312], [9.016, 9.405, 13.216], [5.701, 1.542, 7.999], [3.994, 2.195, 9.925], [2.624, 9.498, 10.176], [9.777, 0.232, 5.611], [9.33, 5.332, 9.691], [1.121, 2.605, 8.388], [9.108, 0.238, 12.265], [4.651, 5.591, 5.071], [5.046, 5.304, 8.226], [5.757, 1.38, 6.386], [10.06, 9.393, 9.576], [10.267, 6.33, 7.427], [5.713, 2.594, 13.142], [6.161, 8.542, 7.729], [0.676, 4.146, 8.231], [5.93, 8.679, 10.307], [8.3, 8.687, 6.059], [2.06, 7.514, 8.212], [2.782, 2.344, 5.995], [2.545, 2.813, 12.096], [6.246, 7.569, 5.286], [6.214, 5.723, 7.194], [1.154, 9.698, 9.524], [2.838, 0.277, 11.133], [9.142, 6.548, 10.778], [2.756, 3.814, 5.307], [6.211, 10.37, 5.912], [6.55, 2.241, 10.54], [10.495, 1.789, 7.546], [9.468, 9.701, 8.065], [2.093, 6.323, 5.902], [4.251, 1.66, 5.773], [3.814, 9.33, 9.025], [1.355, 2.155, 9.901], [9.87, 7.841, 10.067], [6.706, 8.83, 6.232], [8.045, 3.649, 5.928], [2.7, 1.878, 10.836], [3.92, 1.997, 15.588], [3.29, 5.213, 5.89], [6.608, 8.591, 12.775], [10.353, 1.171, 12.741], [4.619, 6.724, 9.014], [2.344, 1.939, 15.953], [5.535, 4.078, 9.095], [7.752, 1.086, 12.469], [9.727, 6.139, 12.21], [1.117, 7.121, 6.941], [6.97, 2.495, 12.122], [1.428, 1.684, 5.347], [7.371, 4.934, 5.099], [9.78, 4.975, 8.193], [0.118, 2.406, 13.757], [6.162, 5.963, 5.588], [6.855, 2.518, 5.951], [9.676, 9.382, 6.495], [8.59, 4.231, 7.368], [10.389, 1.69, 5.915], [5.134, 8.381, 8.962], [3.717, 4.89, 7.42], [0.492, 8.458, 6.249], [6.293, 7.64, 11.506], [7.56, 6.811, 10.949], [5.468, 2.455, 9.373], [7.791, 8.557, 13.897], [3.552, 9.12, 22.929], [5.281, 1.107, 18.79], [0.401, 0.266, 19.194], [7.372, 4.511, 14.994], [1.803, 2.719, 22.498], [1.804, 7.968, 22.496], [0.132, 4.252, 17.426], [7.055, 6.679, 22.865], [9.282, 2.843, 14.566], [3.552, 5.304, 21.398], [5.304, 7.968, 22.497], [1.889, 0.674, 16.972], [7.968, 7.283, 16.994], [6.977, 8.249, 19.08], [6.707, 2.685, 18.706], [0.057, 0.055, 21.398], [2.154, 7.257, 14.386], [10.104, 5.312, 15.528], [0.051, 3.87, 22.922], [5.302, 9.435, 21.109], [1.915, 1.718, 18.836], [8.661, 1.795, 18.679], [5.116, 7.367, 18.991], [0.385, 9.692, 17.397], [3.733, 7.985, 15.664], [6.781, 2.036, 15.666], [0.054, 6.68, 22.865], [3.555, 1.43, 22.871], [1.804, 4.184, 21.107], [8.98, 4.883, 13.647], [0.646, 7.047, 15.643], [8.806, 9.439, 21.105], [1.806, 1.457, 20.917], [8.807, 6.71, 20.911], [8.803, 2.717, 22.491], [0.054, 9.122, 22.922], [7.37, 9.283, 17.357], [7.051, 3.868, 22.918], [5.3, 1.456, 20.911], [7.055, 1.429, 22.862], [5.34, 4.221, 18.499], [1.714, 7.064, 18.762], [5.303, 6.707, 20.913], [3.363, 8.141, 19.131], [5.302, 2.718, 22.492], [8.803, 4.187, 21.103], [8.809, 1.459, 20.909], [0.053, 5.304, 21.396], [1.806, 6.706, 20.913], [7.054, 0.052, 21.396], [10.115, 8.707, 15.845], [3.554, 3.871, 22.924], [4.147, 9.61, 14.803], [7.053, 5.304, 21.396], [3.554, 0.053, 21.402], [10.372, 5.489, 19.09], [0.086, 2.763, 18.91], [5.046, 6.68, 11.772], [3.88, 5.556, 19.187], [3.478, 0.338, 19.329], [1.806, 9.432, 21.105], [8.805, 7.97, 22.493], [10.488, 8.099, 18.628], [3.553, 6.679, 22.868], [0.054, 1.429, 22.868], [5.301, 4.185, 21.102], [5.406, 4.712, 16.639], [7.054, 9.12, 22.922], [1.506, 5.873, 17.147], [8.937, 0.136, 17.426], [7.151, 0.293, 19.27], [8.029, 6.973, 14.233], [5.571, 0.404, 15.204], [2.566, 6.539, 9.858], [6.568, 6.309, 15.687], [8.55, 6.8, 18.84], [8.864, 3.19, 17.126], [3.971, 2.705, 18.628], [7.134, 9.348, 15.209], [5.64, 10.397, 17.172], [3.41, 6.75, 12.777], [2.336, 5.449, 11.598], [5.562, 3.385, 14.977], [8.101, 3.004, 15.675], [6.834, 5.541, 19.212], [1.821, 3.112, 17.017], [0.422, 3.871, 13.057], [1.737, 4.1, 12.19], [4.725, 6.638, 14.534], [1.979, 8.295, 16.901], [5.256, 7.552, 16.977]]}, "structure_after_r2SCAN": {"cell_angstrom": [10.5, 10.5, 28.0], "elements": "O O O O O O O O O Si O O Si Si O Si Si Si O O O O O O O Si O O O O O Si O O O O O O O O O O Si Si Si O Si O O O Si O O O Si Si O O Si Si Si O Si O Si Si O O Si O Si Si O Hf O O Hf Hf Hf O O Hf Hf O O O O Hf O O O O Hf Hf Hf Hf Hf O O O O Hf Hf O O O Hf O Hf O O O Hf Hf O O Hf O O Hf O Hf O O O Hf Hf O O O O O O Hf O O O O O O O O O O Sc Sc Sc Sc O O O O Sc O Sc Be O O O Be O O O", "tags": "0110111011010100010100100010011100100001110011011111110100010000010011112111221212211112112211111122211222221222112122222212122111112212221211111111111111111111111", "positions_angstrom": [[2.528, 2.356, 7.614], [2.758, 8.067, 10.98], [9.34, 10.318, 10.598], [9.384, 2.866, 5.341], [1.447, 1.887, 14.502], [8.036, 3.741, 12.18], [9.114, 9.343, 13.047], [5.701, 1.542, 7.999], [4.032, 2.161, 9.906], [2.654, 9.481, 10.136], [9.777, 0.232, 5.611], [9.336, 5.33, 9.681], [1.121, 2.605, 8.388], [9.159, 0.21, 12.157], [4.651, 5.591, 5.071], [5.046, 5.304, 8.226], [5.757, 1.38, 6.386], [10.114, 9.39, 9.532], [10.267, 6.33, 7.427], [5.787, 2.556, 13.021], [6.161, 8.542, 7.729], [0.676, 4.146, 8.231], [5.912, 8.705, 10.274], [8.3, 8.687, 6.059], [2.06, 7.514, 8.212], [2.782, 2.344, 5.995], [2.637, 2.779, 12.077], [6.246, 7.569, 5.286], [6.214, 5.723, 7.194], [1.196, 9.726, 9.478], [2.871, 0.243, 11.114], [9.228, 6.582, 10.727], [2.756, 3.814, 5.307], [6.211, 10.37, 5.912], [6.633, 2.21, 10.451], [10.495, 1.789, 7.546], [9.468, 9.701, 8.065], [2.093, 6.323, 5.902], [4.251, 1.66, 5.773], [3.817, 9.348, 8.962], [1.388, 2.165, 9.902], [10.01, 7.832, 10.017], [6.706, 8.83, 6.232], [8.045, 3.649, 5.928], [2.745, 1.842, 10.815], [4.048, 1.964, 15.363], [3.29, 5.213, 5.89], [6.648, 8.621, 12.694], [10.421, 1.132, 12.588], [4.61, 6.732, 8.988], [2.475, 1.898, 15.723], [5.521, 4.082, 9.105], [7.802, 1.041, 12.415], [9.836, 6.156, 12.139], [1.117, 7.121, 6.941], [7.054, 2.458, 12.02], [1.428, 1.684, 5.347], [7.371, 4.934, 5.099], [9.78, 4.975, 8.193], [0.2, 2.365, 13.593], [6.162, 5.963, 5.588], [6.855, 2.518, 5.951], [9.676, 9.382, 6.495], [8.59, 4.231, 7.368], [10.389, 1.69, 5.915], [5.119, 8.384, 8.936], [3.717, 4.89, 7.42], [0.492, 8.458, 6.249], [6.357, 7.661, 11.43], [7.667, 6.918, 10.872], [5.492, 2.451, 9.355], [7.885, 8.543, 13.754], [3.716, 9.091, 22.679], [5.428, 1.094, 18.534], [0.564, 0.221, 18.96], [7.486, 4.483, 14.837], [1.966, 2.69, 22.249], [1.967, 7.939, 22.246], [0.289, 4.221, 17.204], [7.218, 6.65, 22.615], [9.385, 2.795, 14.429], [3.716, 5.275, 21.148], [5.467, 7.938, 22.247], [2.035, 0.627, 16.73], [8.11, 7.298, 16.776], [7.128, 8.233, 18.875], [6.856, 2.668, 18.505], [0.22, 0.025, 21.148], [2.292, 7.25, 14.194], [10.223, 5.288, 15.336], [0.214, 3.841, 22.672], [5.465, 9.405, 20.859], [2.074, 1.679, 18.596], [8.817, 1.777, 18.445], [5.28, 7.332, 18.751], [0.515, 9.663, 17.156], [3.865, 7.987, 15.481], [6.883, 2.037, 15.523], [0.217, 6.651, 22.615], [3.718, 1.401, 22.621], [1.967, 4.154, 20.857], [9.079, 4.842, 13.508], [0.782, 7.026, 15.421], [8.969, 9.409, 20.855], [1.969, 1.428, 20.667], [8.97, 6.68, 20.661], [8.966, 2.688, 22.242], [0.218, 9.092, 22.673], [7.489, 9.306, 17.159], [7.214, 3.839, 22.668], [5.463, 1.426, 20.661], [7.218, 1.399, 22.612], [5.488, 4.19, 18.308], [1.87, 7.02, 18.52], [5.466, 6.677, 20.663], [3.526, 8.097, 18.876], [5.465, 2.689, 22.242], [8.966, 4.158, 20.854], [8.972, 1.429, 20.659], [0.216, 5.274, 21.147], [1.969, 6.676, 20.663], [7.217, 0.023, 21.146], [10.272, 8.691, 15.594], [3.717, 3.842, 22.674], [4.294, 9.584, 14.59], [7.216, 5.274, 21.146], [3.717, 0.024, 21.152], [10.568, 5.457, 18.874], [0.248, 2.726, 18.676], [5.184, 6.611, 11.668], [4.017, 5.526, 18.962], [3.643, 0.309, 19.084], [1.97, 9.403, 20.855], [8.968, 7.941, 22.243], [10.624, 8.054, 18.373], [3.716, 6.65, 22.618], [0.217, 1.4, 22.618], [5.464, 4.156, 20.852], [5.524, 4.722, 16.466], [7.217, 9.09, 22.672], [1.664, 5.829, 16.901], [9.095, 0.128, 17.194], [7.301, 0.263, 19.008], [8.088, 6.957, 14.067], [5.707, 0.407, 14.93], [2.553, 6.505, 9.802], [6.688, 6.296, 15.522], [8.713, 6.812, 18.597], [8.99, 3.194, 16.944], [4.111, 2.68, 18.381], [7.286, 9.383, 15.043], [5.763, 10.396, 16.926], [3.544, 6.659, 12.667], [2.414, 5.386, 11.501], [5.66, 3.388, 14.832], [8.199, 2.991, 15.519], [6.987, 5.528, 18.969], [1.969, 3.074, 16.78], [0.477, 3.826, 12.882], [1.817, 4.056, 12.084], [4.822, 6.579, 14.386], [2.112, 8.262, 16.687], [5.43, 7.588, 16.748]]}, "run_times": ["melt and quench of 2 cells with the learned potential PET-MAD, 64 runs (163 atoms): 2,626 to 5,977 s each on 4 vCPUs (AMD EPYC, Intel Xeon).", "r²SCAN relaxation, 128 runs (163 atoms): 97 to 1,027 s each on 16 vCPUs (AMD EPYC, Intel Xeon).", "HSE06 single point, 4 runs (163 atoms): 608 to 987 s each on 16 vCPUs (AMD EPYC, Intel Xeon)."]}